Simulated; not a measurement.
{"material": "amorphous HfSiO₄", "defect": "interstitial Cl", "method": "These results are calculated by density functional theory, in the hybrid HSE06 unless a key names another functional. The film is modelled by 6 periodic cells, with no surface, which were chosen from 8 for a low energy, a wide gap and few dangling bonds. First the learned potential PET-MAD-S 1.6 quenched them from the melt at about 70 K/ps, with springs to keep hot anions from pairing. r²SCAN then aged each by keeping whichever of over 100 local disturbances lowered it, and r²SCAN+rVV10 relaxed it to zero stress. Plain r²SCAN then relaxed its atoms once more. Each site is a random hollow of a cell. The film only relaxes about the defect, and isn't melted or annealed with it, so an impurity that was there during growth may be bonded otherwise. The search can move the defect by a bond or more, and to another place at each charge. Our plane-wave PAW DFT code relaxed each charge at fixed volume and spin, first in r²SCAN (500 eV) from distorted starts and from the neighbouring charges' structures, and then in HSE06 (450 eV) from the best of those, at Γ. Spin–orbit coupling and zero-point motion are left out. Charged cells have Kumagai and Oba's correction, and vertical levels that of Gake et al., both in our own code, with the film's dielectric constants from perturbation theory in r²SCAN, at Γ in one to three of its cells.", "known_error": "In our tests, mostly on vacancies, H and main-group guests in oxides and nitrides, a site's thermodynamic level in HSE06 moved by 0.05 eV in VASP at the same structures (root mean square), by 0.2 in a cell four times as large, and by 0.2 with 60% more starts, which moved a mean of six sites by 0.1. Most hardly moved, and a few by 1 eV or more. Those starts moved HSE06's vertical levels by 0.4 eV, and formation energies in both HSE06 and r²SCAN by 0.2, apart from two sites in Si₃N₄. Where we compared them, HSE06's gaps of such cells lay from about 1.5 eV under measured ones (SiO₂ and AlN) to about 1 over (Nb₂O₅), so whether a level near an edge is in a real film's gap isn't settled.", "check_against_measurements": "In HSE06, eleven vertical levels in amorphous oxides were 0.9 eV from measured absorption, photoemission and detrapping energies (root mean square), which misses our bar of 0.6, though an absorption also has the attraction that these leave out. The error in a change was 1.2 eV, against 2.1 for predicting none. HSE06's thermodynamic levels in two silicate glasses failed against redox potentials in melts: under 80% of pairs were in order, and changes were worse than predicting none. A melt compensates each charge and these cells don't, and the errors follow the defect's charge, by about 1 eV for each unit.", "definitions": "A level is the Fermi level at which two relaxed charges are equal in energy, whatever barrier lies between them. A vertical level keeps the atoms of its first charge, and has no attraction between electron and hole. Each method's edges are its own highest filled and lowest empty levels of the same cell with nothing added. They can be tail states, and they and the film's own traps can lie on the miscoordinated atoms that a fast quench leaves. U is the level at which a charge gains an electron less that at which it loses one. It is given only at sites where every carrier is on or beside the defect, so its mean needn't be the difference of the mean levels. A carrier counts as spread if under about half of it lies in a sphere of 15 atoms' volume. So small a cell can't hold a shallow, hydrogen-like state. A state with no unpaired electron is spin-restricted. Each method has its own state of each charge, which is the lowest that it found, except that one with a spread carrier has to be 0.7 eV lower to count, and one with a carrier trapped elsewhere 0.5 eV. Charges that weren't tried can be lower, as the film itself can trap further carriers. A bond is any contact within 0.45 Å of the covalent radii's sum that no third atom bridges at over 80°. Formation energies have the Fermi level at the method's own valence edge, and exchange atoms with Cl₂ molecules. They leave out what the glass itself gained, where undoing the defect shows a gain.", "charges_tried": ["+1", "0", "−1"], "sites": 6, "levels": [{"charges": "+1/0", "above_valence_edge_in_hse06_ev": {"mean": 1.88, "standard_deviation": 0.26, "sites": 6}, "below_conduction_edge_in_hse06_ev": {"mean": 4.06, "standard_deviation": 0.29, "sites": 6}, "above_valence_edge_by_site_in_hse06_ev": [1.97, 2.01, 1.53, 2.26, 1.69, 1.84], "above_valence_edge_in_r2scan_ev": {"mean": 0.86, "standard_deviation": 0.31, "sites": 6}}, {"charges": "0/−1", "above_valence_edge_in_hse06_ev": {"mean": 1.24, "standard_deviation": 0.21, "sites": 6}, "below_conduction_edge_in_hse06_ev": {"mean": 4.7, "standard_deviation": 0.19, "sites": 6}, "above_valence_edge_by_site_in_hse06_ev": [1.05, 1.54, 1.19, 1.39, 0.99, 1.29], "above_valence_edge_in_r2scan_ev": {"mean": 0.51, "standard_deviation": 0.22, "sites": 6}}, {"charges": "+1/−1", "above_valence_edge_in_hse06_ev": {"mean": 1.56, "standard_deviation": 0.2, "sites": 6}, "below_conduction_edge_in_hse06_ev": {"mean": 4.38, "standard_deviation": 0.22, "sites": 6}, "above_valence_edge_by_site_in_hse06_ev": [1.51, 1.78, 1.36, 1.82, 1.34, 1.56], "above_valence_edge_in_r2scan_ev": {"mean": 0.69, "standard_deviation": 0.22, "sites": 6}}], "vertical_levels": [{"from_charge": "+1", "to_charge": "0", "above_valence_edge_in_hse06_ev": {"mean": 5.46, "standard_deviation": 0.24, "sites": 6}, "below_conduction_edge_in_hse06_ev": {"mean": 0.48, "standard_deviation": 0.27, "sites": 6}, "above_valence_edge_by_site_in_hse06_ev": [5.53, 5.8, 5.1, 5.57, 5.28, 5.48]}, {"from_charge": "0", "to_charge": "+1", "above_valence_edge_in_hse06_ev": {"mean": -0.52, "sites": 1}, "below_conduction_edge_in_hse06_ev": {"mean": 6.45, "sites": 1}, "above_valence_edge_by_site_in_hse06_ev": [null, null, null, -0.52, null, null], "notes_on_hse06": ["At 5 of the 6 sites there is no value, as a carrier lay away from the defect, the orbital nearest the gap wasn't the defect's, the changed state wasn't found on it, or a calculation failed. The mean leaves such sites out.", "At 1 of the 6 sites it lies within the valence band."]}, {"from_charge": "0", "to_charge": "−1", "above_valence_edge_in_hse06_ev": {"mean": 3.49, "standard_deviation": 0.63, "sites": 6}, "below_conduction_edge_in_hse06_ev": {"mean": 2.45, "standard_deviation": 0.66, "sites": 6}, "above_valence_edge_by_site_in_hse06_ev": [4.56, 3.33, 3.03, 3.9, 2.91, 3.2]}, {"from_charge": "−1", "to_charge": "0", "above_valence_edge_in_hse06_ev": {"mean": 0.1, "standard_deviation": 0.0, "sites": 2}, "below_conduction_edge_in_hse06_ev": {"mean": 5.87, "standard_deviation": 0.05, "sites": 2}, "above_valence_edge_by_site_in_hse06_ev": [null, 0.1, null, 0.1, null, null], "notes_on_hse06": ["At 4 of the 6 sites there is no value, as a carrier lay away from the defect, the orbital nearest the gap wasn't the defect's, the changed state wasn't found on it, or a calculation failed. The mean leaves such sites out."]}], "u_by_charge_in_hse06_ev": {"0": {"mean": -0.64, "standard_deviation": 0.23, "sites": 6}}, "states_in_hse06": [{"charge": "+1", "sites_by_where_its_carriers_lie": {"on or beside the defect": 6}, "sites_where_it_is_the_lowest_of_the_charges_tried_somewhere_in_the_gap": 6, "sites_by_unpaired_electrons": {"0": 6}, "sites_with_a_new_bond_between_anions": {"Cl–O": 6}, "bonds_of_the_added_Cl": {"O": {"mean_number": 1.0, "mean_length_angstrom": 1.69}, "Hf": {"mean_number": 0.2, "mean_length_angstrom": 2.87}}, "formation_energy_in_hse06_ev": {"mean": -0.83, "standard_deviation": 0.37, "sites": 6}, "formation_energy_in_r2scan_ev": {"mean": -0.2, "standard_deviation": 0.36, "sites": 6}}, {"charge": "0", "sites_by_where_its_carriers_lie": {"on or beside the defect": 6}, "sites_where_it_is_the_lowest_of_the_charges_tried_somewhere_in_the_gap": 0, "sites_by_unpaired_electrons": {"1": 6}, "sites_by_element_with_most_spin": {"Cl": 5, "O": 1}, "spin_on_the_added_Cl_where_the_state_has_unpaired_electrons": {"mean": 0.51, "standard_deviation": 0.21, "sites": 6}, "bonds_of_the_added_Cl": {"Hf": {"mean_number": 1.3, "mean_length_angstrom": 2.71}}, "formation_energy_in_hse06_ev": {"mean": 1.05, "standard_deviation": 0.29, "sites": 6}, "formation_energy_in_r2scan_ev": {"mean": 0.67, "standard_deviation": 0.32, "sites": 6}}, {"charge": "−1", "sites_where_it_is_the_lowest_of_the_charges_tried_somewhere_in_the_gap": 6, "sites_by_unpaired_electrons": {"0": 6}, "bonds_of_the_added_Cl": {"Hf": {"mean_number": 1.3, "mean_length_angstrom": 2.57}, "Si": {"mean_number": 0.2, "mean_length_angstrom": 2.02}}, "formation_energy_in_hse06_ev": {"mean": 2.29, "standard_deviation": 0.35, "sites": 6}, "formation_energy_in_r2scan_ev": {"mean": 1.17, "standard_deviation": 0.34, "sites": 6}}], "film": {"cells": 6, "atoms_in_a_cell": {"Hf": 18, "O": 72, "Si": 18}, "atoms_of_all_its_cells_by_number_of_bonds_in_r2scan": {"Hf": {"5": 20, "6": 59, "7": 25, "8": 4}, "O": {"2": 219, "3": 196, "4": 17}, "Si": {"4": 107, "5": 1}}, "density_in_r2scan_rvv10_g_per_cm3": 5.42, "static_dielectric_constant_in_r2scan": 9.19, "electronic_dielectric_constant_in_r2scan": 3.09, "gap_in_hse06_ev": 5.94, "gap_in_r2scan_ev": 4.77, "cells_found_to_trap_one_hole_stably_with_nothing_added_in_hse06": "6 of 6", "level_of_that_hole_above_valence_edge_in_hse06_ev": {"mean": 0.82, "standard_deviation": 0.19, "sites": 6}, "cells_found_to_trap_one_electron_stably_with_nothing_added_in_hse06": "6 of 6", "level_of_that_electron_above_valence_edge_in_hse06_ev": {"mean": 5.36, "standard_deviation": 0.13, "sites": 6}}, "run_times": ["a batch of r²SCAN relaxations in our DFT code, 144 runs (108 to 109 atoms): 13 to 1,077 s each on 16 vCPUs (AMD EPYC, Intel Xeon).", "a batch of HSE06 relaxations in our DFT code, 33 runs (2 to 109 atoms): 10 to 495 s each on 16 vCPUs (AMD EPYC).", "a batch of HSE06 single points in our DFT code, 6 runs (109 atoms): 265 to 3,200 s each on 16 vCPUs (AMD EPYC)."]}